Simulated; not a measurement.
{"material": "amorphous Nb₂Ti₂O₉ on GaN", "family": "amorphous insulators on GaN and silicon carbide", "design": {"channel": "GaN", "host": "Ti", "guest": "Nb", "share": 0.5, "nitrogen": 0}, "what": "one cell of amorphous Nb₂Ti₂O₉", "formula": "Nb16Ti16O72", "method": "Quenched from the melt with the learned potential PET-MAD, which also gave the vibrations, and relaxed with its cell in r²SCAN (our DFT code). The gap with vibrations is from one snapshot, so its difference from the gap at rest is noisy. A gap is at Γ. It passes over one filled level for every 20 anions, and up to as many empty ones that are spread over fewer than ten atoms. The optical permittivity is from r²SCAN in VASP.", "check_against_measurements": {"summary": "Barriers for holes were compared with 18 photoemission values from three groups, mostly of simple oxides on GaN. A change of insulator within one group's values was 0.63 eV off, against 1.03 eV for predicting no change, but among the metal oxides alone it was hardly better than predicting no change. Barriers for electrons failed the same check (1.6 eV off, no better than no change), and oxynitrides, the interface's own dipole and the other properties are unchecked.", "properties": {"barrier for holes": {"bar": "missed, with an error in a change of 0.63 eV, where 0.5 was allowed and predicting no change gives 1.03", "least_change_taken_as_resolved": "0.65 eV"}}, "failed": {"barrier for electrons": "an error in a change of 1.63 eV, against a bar of 0.50 and 1.60 for predicting no change"}}, "known_limit": "Against 12 measured cases on GaN and SiC, ten of this method's conduction edges were within about 0.8 eV, as often high as low. MgO's was about 3 eV too low, and that of an oxide of Al and Ti 1.5 eV too high. So a change in the barrier for electrons between insulators was no better than predicting none.", "caveats": ["By our own rule, a cell is partly crystallised if its cations' strongest Bragg peak is over half a perfect crystal's. Glassy ones have 0.15 to 0.4 of it, and some lie between.", "The hybrid's gaps of these glasses can miss those of real films by about 2 eV either way. Silica's is 9.9 eV against a measured 8.9 (Afanas'ev and Stesmans, 2000), and MgO's barriers on GaN are 2.3 eV for holes and 0.1 for electrons, against a measured 1.2 and 2.8 (Supardan and colleagues, 2019)."], "quench_ps": 14.4, "partly_crystallised": false, "density_g_cm3": 3.366, "optical_permittivity_zz": 4.161, "gap_ev": {"r2scan": 3.331, "hse06": 4.396, "dielectric_dependent_pbe0": 5.071, "dielectric_dependent_pbe0_with_vibrations": 5.019}, "cations": {"Nb": {"anions_around": 5.562, "median_bond_angstrom": 1.948}, "Ti": {"anions_around": 5.312, "median_bond_angstrom": 1.901}}, "largest_force_left_ev_angstrom": 0.029, "structure_from_learned_potential": {"lattice_angstrom": [[11.881, 0.0, 0.0], [0.0, 11.881, 0.0], [0.0, 0.0, 11.881]], "sites_fractional": [["O", 0.0193, 0.9853, 0.0033], ["Nb", 0.2046, 0.3188, 0.8706], ["Ti", 0.3696, 0.2035, 0.2103], ["O", 0.4007, 0.0151, 0.8896], ["Nb", 0.1038, 0.7008, 0.2087], ["O", 0.9581, 0.6066, 0.7255], ["O", 0.787, 0.6316, 0.2119], ["Nb", 0.0001, 0.089, 0.887], ["O", 0.3533, 0.7681, 0.5332], ["O", 0.9692, 0.4302, 0.8651], ["Ti", 0.9857, 0.4721, 0.4241], ["O", 0.0297, 0.1802, 0.7021], ["O", 0.0645, 0.5636, 0.5435], ["O", 0.9429, 0.7949, 0.4578], ["O", 0.1478, 0.4239, 0.7551], ["Ti", 0.8469, 0.7236, 0.3145], ["O", 0.2603, 0.9723, 0.6541], ["O", 0.8708, 0.0383, 0.8074], ["Ti", 0.1793, 0.1102, 0.6816], ["O", 0.9105, 0.8473, 0.7075], ["O", 0.2836, 0.343, 0.1936], ["Nb", 0.8162, 0.9694, 0.6418], ["O", 0.2237, 0.1466, 0.2697], ["O", 0.5236, 0.1282, 0.5458], ["O", 0.87, 0.8201, 0.9602], ["O", 0.7442, 0.4321, 0.9456], ["O", 0.9669, 0.7573, 0.1683], ["O", 0.0609, 0.9547, 0.3403], ["O", 0.1651, 0.7292, 0.357], ["O", 0.9066, 0.4761, 0.0895], ["Ti", 0.1696, 0.8627, 0.7469], ["Ti", 0.5971, 0.1903, 0.6626], ["Ti", 0.7324, 0.0878, 0.9154], ["O", 0.7131, 0.2273, 0.8122], ["O", 0.2834, 0.9763, 0.433], ["O", 0.6381, 0.4591, 0.1618], ["O", 0.0282, 0.3587, 0.5538], ["Ti", 0.0172, 0.8264, 0.0095], ["O", 0.2929, 0.8083, 0.8124], ["Nb", 0.0703, 0.7157, 0.4876], ["O", 0.5266, 0.7914, 0.9121], ["O", 0.4358, 0.116, 0.3231], ["O", 0.1606, 0.7858, 0.094], ["O", 0.6802, 0.6462, 0.0106], ["O", 0.4909, 0.197, 0.7706], ["Ti", 0.7476, 0.9745, 0.1855], ["Nb", 0.6806, 0.8013, 0.951], ["O", 0.7097, 0.8452, 0.6221], ["O", 0.4746, 0.901, 0.6883], ["Ti", 0.9885, 0.2009, 0.5529], ["Nb", 0.4457, 0.1619, 0.9221], ["O", 0.0687, 0.8129, 0.8605], ["Ti", 0.915, 0.9964, 0.3841], ["Ti", 0.4301, 0.877, 0.8281], ["O", 0.8547, 0.0846, 0.268], ["Nb", 0.3862, 0.9068, 0.5479], ["O", 0.0301, 0.2725, 0.1759], ["O", 0.7682, 0.9716, 0.4688], ["Ti", 0.6711, 0.8522, 0.4784], ["O", 0.9939, 0.6491, 0.9516], ["O", 0.8415, 0.8818, 0.2814], ["O", 0.8948, 0.2125, 0.9343], ["O", 0.1469, 0.4077, 0.0052], ["O", 0.8387, 0.2309, 0.5345], ["Ti", 0.5588, 0.0831, 0.395], ["Nb", 0.7487, 0.5335, 0.0889], ["O", 0.778, 0.0595, 0.0537], ["O", 0.7548, 0.7165, 0.8193], ["Nb", 0.6438, 0.3252, 0.2646], ["O", 0.6795, 0.9505, 0.8793], ["O", 0.643, 0.3326, 0.6093], ["Ti", 0.9089, 0.2361, 0.2641], ["Nb", 0.82, 0.3332, 0.8564], ["O", 0.0011, 0.1552, 0.3892], ["Nb", 0.1405, 0.3881, 0.1844], ["Nb", 0.1657, 0.0664, 0.3845], ["Nb", 0.9072, 0.7322, 0.8125], ["O", 0.9736, 0.6142, 0.3489], ["O", 0.7767, 0.2759, 0.1902], ["O", 0.3506, 0.3079, 0.9207], ["O", 0.6525, 0.2073, 0.376], ["Nb", 0.7597, 0.3682, 0.5094], ["O", 0.6886, 0.8573, 0.0963], ["O", 0.3769, 0.1469, 0.0756], ["Ti", 0.0156, 0.5073, 0.9925], ["O", 0.669, 0.4245, 0.3887], ["O", 0.6338, 0.0049, 0.2724], ["O", 0.1259, 0.7855, 0.6174], ["O", 0.8531, 0.4933, 0.5253], ["Nb", 0.0038, 0.458, 0.6889], ["O", 0.1567, 0.1465, 0.5295], ["O", 0.1189, 0.199, 0.9226], ["O", 0.113, 0.0098, 0.7925], ["O", 0.9424, 0.0284, 0.5527], ["O", 0.5892, 0.1499, 0.9714], ["O", 0.1085, 0.4269, 0.3336], ["O", 0.1165, 0.5541, 0.1476], ["O", 0.5287, 0.9196, 0.4573], ["O", 0.7235, 0.7297, 0.4053], ["O", 0.5014, 0.2912, 0.2157], ["O", 0.859, 0.3802, 0.7045], ["O", 0.2569, 0.2148, 0.7482], ["O", 0.8914, 0.3582, 0.3629], ["O", 0.7042, 0.0724, 0.6676]]}, "structure_after_r2scan": {"lattice_angstrom": [[12.059, 0.327, 0.005], [0.327, 12.134, 0.042], [0.005, 0.042, 11.487]], "sites_fractional": [["O", 0.0204, 0.9823, 0.012], ["Nb", 0.1969, 0.3026, 0.8659], ["Ti", 0.375, 0.2118, 0.2071], ["O", 0.3923, 0.0167, 0.8678], ["Nb", 0.1038, 0.6825, 0.2111], ["O", 0.9607, 0.6119, 0.7186], ["O", 0.7909, 0.6364, 0.2208], ["Nb", 0.0038, 0.09, 0.8932], ["O", 0.3635, 0.7662, 0.5042], ["O", 0.9509, 0.4439, 0.8635], ["Ti", 0.9841, 0.4696, 0.4216], ["O", 0.0336, 0.1737, 0.7093], ["O", 0.067, 0.5477, 0.5436], ["O", 0.9475, 0.7867, 0.4599], ["O", 0.1301, 0.4072, 0.752], ["Ti", 0.8535, 0.7328, 0.3145], ["O", 0.2556, 0.9568, 0.6453], ["O", 0.8787, 0.0447, 0.8088], ["Ti", 0.1793, 0.0963, 0.6829], ["O", 0.9142, 0.8536, 0.7082], ["O", 0.2853, 0.3458, 0.1862], ["Nb", 0.8176, 0.9751, 0.6479], ["O", 0.2193, 0.1588, 0.261], ["O", 0.5412, 0.1395, 0.5491], ["O", 0.8757, 0.8207, 0.9651], ["O", 0.7397, 0.4291, 0.963], ["O", 0.9697, 0.7564, 0.1754], ["O", 0.0589, 0.9635, 0.3344], ["O", 0.1655, 0.7128, 0.361], ["O", 0.9037, 0.4817, 0.0969], ["Ti", 0.1728, 0.8541, 0.7499], ["Ti", 0.6049, 0.2047, 0.6695], ["Ti", 0.7246, 0.0803, 0.8987], ["O", 0.715, 0.2335, 0.8267], ["O", 0.2829, 0.9793, 0.417], ["O", 0.6296, 0.4782, 0.1788], ["O", 0.0197, 0.3491, 0.5546], ["Ti", 0.0185, 0.8281, 0.0169], ["O", 0.2964, 0.8037, 0.8209], ["Nb", 0.0711, 0.7005, 0.4939], ["O", 0.5324, 0.8024, 0.9165], ["O", 0.4307, 0.1331, 0.3343], ["O", 0.1596, 0.7669, 0.0963], ["O", 0.6862, 0.6505, 0.0138], ["O", 0.4899, 0.2173, 0.7688], ["Ti", 0.7498, 0.9836, 0.1803], ["Nb", 0.6861, 0.8035, 0.9505], ["O", 0.7131, 0.8577, 0.6291], ["O", 0.47, 0.8828, 0.6782], ["Ti", 0.9875, 0.199, 0.5542], ["Nb", 0.4367, 0.155, 0.9108], ["O", 0.0713, 0.8083, 0.8638], ["Ti", 0.9144, 0.0048, 0.3804], ["Ti", 0.4278, 0.8732, 0.8245], ["O", 0.85, 0.0945, 0.2642], ["Nb", 0.3839, 0.9006, 0.5322], ["O", 0.0218, 0.2687, 0.1729], ["O", 0.7639, 0.9843, 0.4727], ["Ti", 0.6728, 0.8681, 0.4817], ["O", 0.9968, 0.6472, 0.952], ["O", 0.8457, 0.8935, 0.2812], ["O", 0.9151, 0.225, 0.9361], ["O", 0.1299, 0.3909, 0.0009], ["O", 0.8349, 0.2307, 0.536], ["Ti", 0.5605, 0.0931, 0.3955], ["Nb", 0.7445, 0.5375, 0.1019], ["O", 0.7797, 0.0644, 0.0407], ["O", 0.7659, 0.7178, 0.8201], ["Nb", 0.638, 0.3324, 0.2635], ["O", 0.694, 0.9389, 0.8647], ["O", 0.6471, 0.3417, 0.6183], ["Ti", 0.9034, 0.2422, 0.2624], ["Nb", 0.819, 0.3353, 0.8679], ["O", 0.9976, 0.1602, 0.3867], ["Nb", 0.1374, 0.3728, 0.182], ["Nb", 0.1629, 0.071, 0.3724], ["Nb", 0.9151, 0.7345, 0.8135], ["O", 0.9782, 0.6097, 0.3459], ["O", 0.7714, 0.2915, 0.1855], ["O", 0.3382, 0.303, 0.9199], ["O", 0.6496, 0.2095, 0.3656], ["Nb", 0.7674, 0.374, 0.522], ["O", 0.6962, 0.8634, 0.098], ["O", 0.3833, 0.1431, 0.0737], ["Ti", 0.0098, 0.507, 0.996], ["O", 0.6706, 0.4199, 0.3996], ["O", 0.6341, 0.0144, 0.2668], ["O", 0.1328, 0.7683, 0.6219], ["O", 0.8604, 0.4983, 0.5344], ["Nb", 0.9888, 0.4581, 0.6878], ["O", 0.1518, 0.1378, 0.5271], ["O", 0.1304, 0.1803, 0.9297], ["O", 0.116, 1.0, 0.7962], ["O", 0.9394, 0.0315, 0.5519], ["O", 0.5787, 0.1223, 0.9566], ["O", 0.1062, 0.4131, 0.3347], ["O", 0.1139, 0.5378, 0.1458], ["O", 0.5279, 0.9325, 0.4545], ["O", 0.7296, 0.7494, 0.4054], ["O", 0.5028, 0.2951, 0.201], ["O", 0.8495, 0.3778, 0.7051], ["O", 0.2609, 0.1953, 0.7468], ["O", 0.8875, 0.364, 0.364], ["O", 0.7036, 0.0772, 0.6915]]}, "run_times": ["r²SCAN and HSE06 on the channel's crystal in our DFT code (4 atoms): 11 s on 16 vCPUs (Intel Xeon).", "melt, quench and vibrations of the glass with PET-MAD, 6 runs (104 atoms): 1,582 to 1,771 s each on 4 vCPUs (AMD EPYC).", "r²SCAN relaxation of the glass in our DFT code, 6 runs (104 atoms): 267 to 966 s each on 16 vCPUs (AMD EPYC, Intel Xeon).", "levels of the glass in our DFT code, once with HSE06 and twice with dielectric-dependent PBE0, 6 runs (104 atoms): 393 to 732 s each on 16 vCPUs (AMD EPYC, Intel Xeon).", "melt and quench of the insulator on the channel with PET-MAD, 10 runs (281 atoms): 869 to 2,009 s each on 16 vCPUs (AMD EPYC, Intel Xeon).", "r²SCAN relaxation of the stack in our DFT code, 10 runs (371 atoms): 467 to 696 s each on 16 vCPUs (AMD EPYC, Intel Xeon)."]}